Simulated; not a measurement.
{"material": "amorphous Ge₂₅Sb₁₇Se₄₄Te₁₄", "nominal_atomic_percent": {"Ge": 25.0, "Sb": 17.0, "Se": 44.0, "Te": 14.0}, "how_its_cells_were_made": "A learned potential (a NEP) cooled 6 melts of about 100 atoms (starting temperature 1200 K) at 0.7 K/ps, under 0.3 GPa, and another, PET-MAD, annealed them. VASP, in r²SCAN+rVV10 without spin, then relaxed each glass's atoms and volume at 0 K. The melts were cooled under a load, which was chosen to bring six trial glasses near their measured densities. So fast a quench leaves more disorder than a real glass has, and the composition may really crystallise or unmix.", "cells": 6, "density": {"method": "The volume that VASP's r²SCAN+rVV10 gave after the learned potential's quench.", "known_error": "It was about 4% under the measured density in 32 chalcogenide glasses and films.", "g_per_cm3": 4.98}, "thermal_conductivity": {"method": "Calculated by the harmonic theory of Allen and Feldman, in r²SCAN+rVV10 without spin, by our plane-wave PAW DFT code. That relaxed each cell's atoms again at its volume, to 0.003 eV/Å, and found its force constants by perturbation theory, at 300 eV and Γ. They were interpolated to 4×4×4 wavevectors, with the long-ranged forces of the Born charges. A mode's diffusivity sums its couplings to the others by the heat flux, and we gave that sum's delta function a Gaussian's standard deviation of 0.34 to 0.37 meV, which is four spacings of the lower half of the modes. The modes have Bose–Einstein statistics, and the structure is frozen at every temperature. Anharmonicity, the long free paths of sound waves, any electrons' heat and a film's interfaces are left out.", "known_error": "It usually reads low, and it failed its check on changes. For about 35 chalcogenide glasses and films at room temperature, it gave a median of about 0.75 of the measured value, and 0.6 to 1.15 for eight in ten. Most bulk selenides read about 0.7, as did Ge₂Sb₂Te₅, the best-measured film, while one laboratory's films and two Te-rich glasses mostly read high. It followed the changes among bulk Ge–Ga–Se glasses, but among like tellurides it did worse than assuming none. Other temperatures are unchecked, and many such glasses soften or crystallise below 600 K.", "numerical_tests": "In tests on about ten chalcogenide cells, another k-point moved the value at 300 K by up to 4%, and the recommended 500 eV by about 1% at most. Leaving out the Born charges' forces lowered it by 2 to 6%. VASP's force constants, with our own sum, gave 7% more in one cell. Twice the atoms moved GeSe₂'s by −1 ± 3%.", "cautions": ["Some of these results are doubtful; see the notes after them."], "at_300_k_w_per_m_k": 0.152, "its_standard_error_over_the_cells": 0.003, "by_cell_at_300_k_w_per_m_k": {"1": 0.15, "2": 0.168, "3": 0.147, "4": 0.153, "5": 0.146, "6": 0.146}, "thermal_diffusivity_at_300_k_mm2_per_s": 0.117, "by_temperature_w_per_m_k": {"100 K": 0.139, "150 K": 0.146, "200 K": 0.15, "250 K": 0.151, "300 K": 0.152, "400 K": 0.153, "500 K": 0.153, "600 K": 0.153}, "notes_on_the_results": {"cautions": ["In cell 4, some interpolated modes away from Γ are imaginary, and are left out."]}}, "minimum_thermal_conductivity": {"method": "Cahill and Pohl's formula, for comparison, with the speeds of sound from Voigt's averages of VASP's r²SCAN+rVV10 elastic constants. For those a learned potential proposed how the ions follow a strain.", "known_error": "It reads high. For about 35 chalcogenides, the value at 300 K was a median 1.3 times the measured one, and 1.1 to 2.1 for eight in ten. Such cells' Young's moduli average about 14% under the measured ones, so the speeds are probably a little low.", "longitudinal_and_transverse_speeds_km_per_s": [2.34, 1.27], "at_300_k_w_per_m_k": 0.27, "at_high_temperature_w_per_m_k": 0.28}, "thermodynamics": {"method": "Our harmonic sums over the same r²SCAN+rVV10 modes of our DFT code, at constant volume.", "known_error": "They weren't checked against measurements. They leave out anharmonicity, expansion, the glass transition and the configurational entropy.", "heat_capacity_j_per_g_k": {"100 K": 0.201, "150 K": 0.234, "200 K": 0.249, "250 K": 0.257, "300 K": 0.261, "400 K": 0.266, "500 K": 0.269, "600 K": 0.27}, "vibrational_entropy_at_300_k_j_per_k_and_mole_of_atoms": 43.4, "zero_point_energy_mev_per_atom": 23.8}, "vibrations": {"method": "Our sums over the same harmonic r²SCAN+rVV10 modes and Allen–Feldman diffusivities of our DFT code, with the cells pooled. A participation ratio is 1 where all atoms share a mode's energy equally.", "known_error": "They weren't checked against measurements. In four cells of various glasses, VASP's wavenumbers agreed within about 5 cm⁻¹ (root mean square). So small a cell describes the lowest band poorly, and overstates a localised mode's participation ratio.", "columns": ["per cent of the modes", "their mean diffusivity in mm²/s", "per cent of the conductivity at 300 K", "their mean participation ratio at Γ", "per cent of the infrared intensity at Γ, by the Born charges of every cell"], "by_wavenumber_per_cm": {"0 to 20": [2.5, 0.5, 11.2, 0.39, 0.6], "20 to 40": [9.3, 0.29, 24.0, 0.44, 2.5], "40 to 60": [11.8, 0.209, 22.0, 0.46, 4.3], "60 to 80": [12.3, 0.147, 16.0, 0.45, 5.0], "80 to 100": [10.7, 0.11, 10.4, 0.41, 7.2], "100 to 120": [7.8, 0.072, 4.9, 0.3, 6.9], "120 to 140": [4.7, 0.049, 2.0, 0.19, 7.8], "140 to 160": [6.1, 0.04, 2.1, 0.16, 10.1], "160 to 180": [6.8, 0.042, 2.4, 0.16, 11.0], "180 to 200": [6.9, 0.038, 2.2, 0.16, 10.9], "200 to 220": [6.1, 0.025, 1.2, 0.12, 7.8], "220 to 240": [3.7, 0.016, 0.5, 0.07, 6.1], "240 to 260": [3.4, 0.016, 0.4, 0.08, 5.8], "260 to 280": [4.0, 0.014, 0.4, 0.07, 7.2], "280 to 300": [3.1, 0.011, 0.3, 0.06, 5.2], "300 to 320": [0.9, 0.006, 0.0, 0.04, 1.5]}}, "dielectric_response": {"method": "Perturbation theory in r²SCAN+rVV10 by our DFT code, on one shifted k-point, with the ions' part from the harmonic modes at Γ. One soft mode can dominate that part in a cell, so these are medians over every cell.", "known_error": "These weren't checked against measurements, and defect levels in a quenched cell's gap can inflate them. In 99 chalcogenide cells the electronic constant was a median 6% above that of a method in VASP, and the static one 9%. In cells 2, 3, 5 and 6, the program warned that the k-points may be too few for this response.", "electronic_dielectric_constant": 10.7, "static_dielectric_constant": 22.8, "mean_born_charges_e": {"Ge": 2.29, "Sb": 2.65, "Se": -1.87, "Te": -1.46}}, "run_times": ["r²SCAN+rVV10 relaxation, perturbation theory with a field and Allen–Feldman sums in our DFT code, 6 runs (97 to 103 atoms): 925 to 3,198 s each on 16 vCPUs (AMD EPYC)."]}